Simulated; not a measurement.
{"material": "amorphous Si₆₄Al₃₆ oxynitride with 10% N", "family": "silicate glasses and oxynitrides", "design": {"base": "Al", "second": "Si", "second_percent": 64, "third": null, "third_percent": 0, "fourth": null, "fourth_percent": 0, "nitrogen": 10}, "nominal_atomic_percent": {"Al": 13.17, "N": 6.34, "O": 57.07, "Si": 23.41}, "method": "One cell of this glass, which learned potentials quenched from the melt and DFT then relaxed. One cell's values scatter about the glass's. Springs kept the hot anions from pairing. So fast a quench leaves more disorder than a real glass has, and the composition may really crystallise or unmix. VASP then calculated the cells in r²SCAN+rVV10 at one k-point, without spin. A cell counts as relaxed if no force is over 0.15 eV/Å. A learned potential proposes how the ions follow a strain or a field, and directions in which it slides are pinned. That can leave one cell's modulus a fifth too high. The moduli are Voigt's averages, an upper bound. Neighbours are counted within 1.32 times the cation's usual distance to its three nearest anions, and their means are over the cations. The mean bond length averages each kind of bond's median. The formation energy is from the elements' crystals and molecules, whose runs had their own cutoff and k-meshes, with no correction. The electrons' responses are plain r²SCAN's. The spectrum is of independent electrons on a finer mesh, with the empty bands raised by HSE06's shift. Tauc's line is fitted where α is 30,000 to 200,000 per cm, and no gap is given where it ends well below the cells' lowest transitions. The index is at 633 nm, from ε∞ in a finite field, with that spectrum's dispersion.", "check_against_measurements": {"summary": "Against measurements on dense films and bulk glasses of oxides and oxynitrides, this method's mean error, and its root-mean-square error in a change, were: density 1% low and 5% (45 cases); Young's modulus 18% low and 21% (29 cases); index 1% high and 3% (34 cases); dielectric constant κ 3% low and 37% (76 cases); Tauc gap 13% low and 23% (31 cases, and 1 with no value). Over amorphous materials of all sorts, they were 1% high and 2% for 50 bond lengths, and 1% high and 13% for 53 coordination numbers. No formation energy or thermal conductivity was compared.", "properties": {"density": {"bar": "met", "least_change_taken_as_resolved": "12%"}, "Young's modulus": {"bar": "missed, with an error in a change of 21% (23% among films), against a bar of 11% and 64% for predicting no change", "least_change_taken_as_resolved": "26%"}, "refractive index": {"bar": "missed, with an error in a change of 4.1% among films, against a bar of 3.5% and 19% for predicting no change", "least_change_taken_as_resolved": "7%"}, "dielectric constant κ": {"bar": "missed, with an error in a change of 37% (45% among films), against a bar of 15% and 90% for predicting no change", "least_change_taken_as_resolved": "57%"}, "Tauc gap": {"bar": "missed, with an error in a change of 23%, against a bar of 9% and 39% for predicting no change", "least_change_taken_as_resolved": "26%"}, "mean bond length": {"bar": "missed, with an error in a change of 2.7% among films, against a bar of 2% and 22% for predicting no change", "least_change_taken_as_resolved": "4%"}, "mean coordination number": {"bar": "missed, with an error in a change of 13% (15% among films), against a bar of 10% and 69% for predicting no change", "least_change_taken_as_resolved": "17%"}}}, "atoms_in_the_cell": {"Al": 14, "N": 6, "O": 58, "Si": 23}, "density_g_per_cm3": 2.647, "youngs_modulus_gpa": 95.985, "mean_coordination": 4.054, "mean_bond_length_angstrom": 1.701, "formation_energy_ev_per_atom": -2.771, "static_dielectric_constant": 5.745, "refractive_index": 1.603, "tauc_gap_ev": 6.006, "bulk_modulus_gpa": 61.311, "shear_modulus_gpa": 38.733, "electronic_dielectric_constant": 2.532, "hse06_gap_between_levels_at_gamma_ev": 4.79, "failures": [], "structure_from_the_learned_potential": {"cubic_cell_side_angstrom": 10.865, "positions_angstrom": {"Al": [[1.099, 10.572, 10.16], [8.306, 8.199, 3.864], [5.504, 8.126, 4.133], [10.62, 9.339, 7.76], [6.561, 4.883, 0.608], [5.934, 3.632, 5.03], [7.654, 10.358, 7.568], [3.23, 7.772, 5.126], [0.757, 1.205, 1.918], [6.876, 7.095, 6.939], [0.14, 4.06, 1.648], [2.818, 3.472, 1.695], [0.434, 2.753, 6.86], [9.661, 0.008, 5.148]], "N": [[7.431, 3.577, 6.045], [6.923, 1.242, 7.529], [6.867, 8.682, 7.904], [4.184, 6.888, 3.882], [5.354, 6.187, 7.759], [3.508, 9.717, 0.962]], "O": [[1.527, 7.733, 5.308], [8.435, 3.234, 3.48], [8.68, 9.979, 3.715], [0.261, 1.24, 5.869], [9.9, 5.127, 2.402], [2.747, 0.418, 5.235], [1.22, 10.067, 7.179], [2.605, 10.353, 9.413], [9.959, 3.68, 5.856], [4.794, 2.882, 6.219], [1.662, 4.891, 1.107], [10.594, 6.766, 0.609], [8.637, 1.35, 5.208], [0.262, 2.342, 8.559], [2.111, 3.085, 6.636], [3.772, 4.073, 8.453], [6.46, 8.626, 2.726], [6.77, 8.154, 0.01], [10.36, 10.193, 9.369], [0.363, 9.989, 4.737], [8.375, 6.085, 6.97], [4.147, 9.259, 4.396], [5.976, 5.076, 4.139], [0.8, 9.552, 0.637], [10.369, 3.594, 0.106], [7.506, 1.046, 2.207], [5.296, 0.298, 5.669], [4.466, 0.515, 3.081], [0.022, 5.174, 7.491], [1.207, 2.858, 2.358], [9.106, 1.479, 10.127], [5.311, 5.111, 10.33], [3.42, 1.897, 1.106], [5.913, 6.226, 1.786], [0.076, 7.702, 8.084], [7.005, 7.817, 5.12], [4.095, 8.171, 6.592], [6.744, 3.412, 1.419], [8.376, 7.357, 2.151], [0.662, 1.277, 0.063], [9.947, 7.752, 4.268], [2.307, 7.408, 0.724], [5.296, 10.046, 9.817], [7.802, 10.243, 9.477], [8.947, 10.184, 0.942], [5.996, 2.415, 3.824], [10.118, 0.918, 2.683], [2.491, 6.474, 7.558], [9.246, 10.038, 6.764], [1.411, 8.435, 2.875], [1.278, 5.872, 9.631], [8.831, 3.612, 8.164], [6.296, 3.628, 8.524], [3.996, 4.447, 2.453], [4.013, 1.438, 7.856], [8.101, 5.687, 0.366], [2.001, 0.195, 2.502], [3.857, 8.022, 9.321]], "Si": [[5.34, 1.331, 6.904], [6.561, 9.068, 9.52], [4.861, 5.611, 3.118], [4.159, 10.851, 4.561], [8.775, 0.109, 2.376], [7.115, 2.556, 2.699], [8.63, 2.93, 5.054], [0.971, 6.374, 8.132], [3.785, 9.497, 10.079], [2.015, 8.865, 1.425], [1.264, 6.274, 0.295], [9.286, 6.152, 1.344], [3.457, 0.421, 1.804], [6.812, 7.601, 1.52], [1.331, 0.014, 5.831], [3.501, 2.938, 7.362], [5.216, 4.817, 8.767], [7.417, 2.931, 7.624], [9.323, 4.81, 7.108], [3.949, 7.217, 7.871], [9.084, 10.751, 10.302], [10.512, 2.333, 10.03], [0.55, 8.36, 4.228]]}}, "structure_relaxed_by_dft": {"cubic_cell_side_angstrom": 10.85, "positions_angstrom": {"Al": [[1.096, 10.559, 10.146], [8.277, 8.187, 3.857], [5.484, 8.12, 4.127], [10.612, 9.328, 7.746], [6.543, 4.88, 0.606], [5.929, 3.635, 5.036], [7.643, 10.338, 7.55], [3.213, 7.762, 5.117], [0.765, 1.2, 1.925], [6.865, 7.091, 6.93], [0.138, 4.054, 1.666], [2.81, 3.467, 1.689], [0.434, 2.754, 6.844], [9.641, 0.001, 5.136]], "N": [[7.434, 3.575, 6.046], [6.91, 1.239, 7.539], [6.85, 8.673, 7.887], [4.163, 6.881, 3.871], [5.342, 6.175, 7.735], [3.517, 9.7, 0.963]], "O": [[1.511, 7.711, 5.311], [8.431, 3.224, 3.466], [8.659, 9.963, 3.712], [0.254, 1.244, 5.856], [9.885, 5.133, 2.411], [2.74, 0.443, 5.213], [1.225, 10.06, 7.161], [2.603, 10.346, 9.404], [9.95, 3.67, 5.845], [4.796, 2.882, 6.226], [1.662, 4.876, 1.111], [10.587, 6.759, 0.607], [8.619, 1.341, 5.202], [0.277, 2.332, 8.546], [2.111, 3.088, 6.615], [3.764, 4.06, 8.456], [6.448, 8.613, 2.724], [6.749, 8.135, 0.0], [10.352, 10.182, 9.35], [0.361, 9.976, 4.721], [8.357, 6.08, 6.965], [4.122, 9.25, 4.38], [5.974, 5.075, 4.141], [0.808, 9.533, 0.636], [10.356, 3.593, 0.119], [7.49, 1.04, 2.195], [5.285, 0.291, 5.672], [4.475, 0.522, 3.074], [0.025, 5.167, 7.467], [1.21, 2.852, 2.372], [9.095, 1.48, 10.111], [5.292, 5.123, 10.321], [3.412, 1.897, 1.097], [5.905, 6.211, 1.791], [0.087, 7.695, 8.085], [6.98, 7.807, 5.112], [4.079, 8.177, 6.577], [6.73, 3.405, 1.409], [8.364, 7.357, 2.139], [0.655, 1.272, 0.074], [9.918, 7.741, 4.257], [2.32, 7.392, 0.726], [5.294, 10.047, 9.796], [7.794, 10.23, 9.462], [8.938, 10.16, 0.94], [5.992, 2.419, 3.829], [10.106, 0.913, 2.681], [2.496, 6.457, 7.54], [9.237, 10.019, 6.751], [1.417, 8.413, 2.877], [1.285, 5.85, 9.616], [8.833, 3.598, 8.16], [6.296, 3.635, 8.523], [3.993, 4.432, 2.451], [3.993, 1.426, 7.849], [8.085, 5.681, 0.364], [2.007, 0.182, 2.498], [3.856, 8.012, 9.304]], "Si": [[5.334, 1.319, 6.912], [6.549, 9.059, 9.498], [4.85, 5.6, 3.12], [4.152, 10.84, 4.551], [8.762, 0.103, 2.372], [7.103, 2.55, 2.691], [8.622, 2.92, 5.044], [0.974, 6.359, 8.118], [3.787, 9.487, 10.066], [2.024, 8.851, 1.43], [1.276, 6.261, 0.295], [9.275, 6.151, 1.34], [3.465, 0.418, 1.796], [6.796, 7.59, 1.512], [1.329, 0.023, 5.811], [3.492, 2.933, 7.358], [5.207, 4.816, 8.757], [7.411, 2.922, 7.627], [9.304, 4.801, 7.091], [3.947, 7.213, 7.852], [9.074, 10.733, 10.286], [10.502, 2.335, 10.018], [0.541, 8.343, 4.224]]}}, "run_times": ["melt and quench on the learned potential PET-MAD-S 1.6 (with VASP's single points, to correct its pressure), 6 runs (96 to 101 atoms): 5,903 to 10,333 s each on 4 vCPUs (AMD EPYC).", "r²SCAN+rVV10 relaxation in VASP, 6 runs (96 to 101 atoms): 230 to 440 s each on 16 vCPUs (AMD EPYC, Intel Xeon).", "r²SCAN response to a field in VASP, 4 runs (96 to 101 atoms): 594 to 1,672 s each on 16 vCPUs (AMD EPYC, Intel Xeon).", "r²SCAN+rVV10 force constants in VASP, 4 runs (96 to 101 atoms): 362 to 1,010 s each on 16 vCPUs (AMD EPYC, Intel Xeon).", "r²SCAN+rVV10 elastic constants in VASP, 6 runs (96 to 101 atoms): 547 to 1,157 s each on 16 vCPUs (AMD EPYC, Intel Xeon).", "HSE06 levels in VASP, 4 runs (96 to 101 atoms): 84 to 161 s each on 16 vCPUs (AMD EPYC, Intel Xeon).", "r²SCAN optical spectrum in VASP, 4 runs (96 to 101 atoms): 323 to 688 s each on 16 vCPUs (AMD EPYC, Intel Xeon)."]}